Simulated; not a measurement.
{"formula": "Y3PdCu2", "space_group": "Cmmm", "property": "relaxed structure and formation energy", "method": {"name": "r²SCAN", "program": "dft", "known_error": "On alloys and other crystals with few anions or none in our tests, it missed measured formation enthalpies by 0.05 eV per atom and volumes by 1.5% on average. Its competing phases and elements may have used any of our builds. Put on one zero, their energies agreed within 0.13 meV per atom in nine of ten, but about one magnetic run in fifty ended in another state."}, "notes": ["A learned potential took the relaxation's first steps, and DFT finished it. No distortion of lower symmetry was looked for, except any that an order of spins or orbitals brings, so the crystal may be unstable against one.", "The hull is built from a list of measured and predicted phases of these elements, in the same method. Most of those were relaxed by a learned potential and then loosely by DFT, which in a few left the potential's cell as it was.", "In our tests the cohesive energies of 22 transition metals missed by 0.4 eV per atom on average, and a compound carries its elements' errors in proportion.", "The states at the Fermi level are averaged over about 0.1 eV.", "A label such as Y1 counts that element's sites, in the structure's order.", "The formation energy is relative to hcp Y (ferromagnetic in r²SCAN, unlike the real metal; the moments lower that metal by about 40 meV per Y atom), fcc Pd (ferromagnetic in r²SCAN, unlike the real metal; the moments lower that metal by about 10 meV per Pd atom) and fcc Cu.", "Our list of phases has no other structure of this formula, so none was compared."], "values": {"formation_energy_eV_per_atom": -0.441, "energy_above_hull_meV_per_atom": 34, "cohesive_energy_eV_per_atom": 4.48, "band_gap_eV": 0.0, "states_at_fermi_level_per_eV_per_atom": 0.64, "unenhanced_sommerfeld_coefficient_mJ_per_K2_per_mol_of_atoms": 1.5, "density_g_per_cm3": 6.59, "volume_Å3_per_atom": 21.01, "magnetic_order": "none", "dimensions_of_bonding": 3, "is_polar": false, "nearest_neighbours_Å": {"Y–Cu": 3.0, "Y–Pd": 3.01}, "neighbours": {"Y1": "4 Pd at 3.01 Å, 4 Cu at 3.01 Å and 6 Y (2 at 3.47 and 4 at 3.49 Å)", "Y2": "6 Cu (2 at 3.00 and 4 at 3.01 Å), 2 Pd at 3.03 Å and 6 Y (2 at 3.45, 2 at 3.47 and 2 at 3.49 Å)", "Pd": "8 Y (4 at 3.01 and 4 at 3.03 Å), 2 Pd at 3.47 Å and 4 Cu at 3.48 Å", "Cu": "8 Y (2 at 3.00 and 6 at 3.01 Å), 4 Cu (2 at 3.47 and 2 at 3.48 Å) and 2 Pd at 3.48 Å"}, "lowest_mixture_of_other_formulas": [{"formula": "Y2PdCu", "space_group": "P2_1/m", "share_of_atoms": 0.667, "formation_energy_eV_per_atom": -0.591, "structure_is_from": "OQMD"}, {"formula": "YCu", "space_group": "Pnma", "share_of_atoms": 0.333, "formation_energy_eV_per_atom": -0.242, "structure_is_from": "the Materials Project"}], "energy_above_that_mixture_meV_per_atom": 34}, "structure": {"cell": {"a": 4.916, "b": 14.764, "c": 3.473}, "sites": [["Y", "2a", 0, 0, 0], ["Y", "4i", 0, 0.3322, 0], ["Pd", "2c", 0.5, 0, 0.5], ["Cu", "4j", 0, 0.1665, 0.5]], "relaxed_in": "r²SCAN", "before_relaxation": {"source": "a calculated one from the Alexandria database", "space_group": "Cmmm", "cell": {"a": 4.937, "b": 14.853, "c": 3.507}, "sites": [["Y", "2a", 0, 0, 0], ["Y", "4i", 0, 0.333, 0], ["Pd", "2c", 0.5, 0, 0.5], ["Cu", "4j", 0, 0.1681, 0.5]]}}, "notes_on_the_results": {"notes": ["No lower state came from starting with parallel or opposed spins."]}, "run_times": {"relaxation_and_ground_state": ["The learned potential PET-MAD, first guess at the structure, which DFT may not use (6 atoms): 12 s on 4 vCPUs (AMD EPYC).", "r²SCAN single point, 12 runs: from 10 s (6 atoms, 240 k-points, light settings) to 38 s (12 atoms, 128 k-points, spin-polarised, light settings) on 4 vCPUs (Intel Xeon), summing to 4.0 min.", "r²SCAN relaxation (6 atoms, 288 k-points, 5 steps): 23 s on 4 vCPUs (Intel Xeon).", "r²SCAN single point with band energies (6 atoms, 336 k-points, bands at 310 k-points): 16 s on 16 vCPUs (Intel Xeon).", "Together these used 22 vCPU-minutes."]}}